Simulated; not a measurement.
{"formula": "Tl2HgGeSe4", "space_group": "I-42m", "property": "refractive index and optical absorption", "method": {"name": "r²SCAN+rVV10 by independent particles, moved to HSE06's gap, without excitons, local fields, phonons or spin–orbit coupling", "program": "dft", "known_error": "In our tests on 54 crystals with direct gaps over 1.2 eV, it missed the refractive index measured below the gap by 3% on average, while Abbe numbers were about a quarter too high, and absorption near the edge was often only half the measured."}, "notes": ["If p, d or f levels of Tl and Hg form a band edge, spin–orbit coupling mixes them, which can brighten a weak or forbidden transition, though not one that parity forbids, and can shrink the spread between polarisations.", "The onsets share the error of HSE06's gap. In our tests on 56 compounds of Tl, Pb or Bi, HSE06 without spin–orbit coupling missed the measured gap by 0.5 eV on average, and was usually too wide.", "Coordinates of k are in the reciprocal axes of the conventional cell.", "The remaining notes are on the crystal's structure and ground state.", "Without spin–orbit coupling, a narrow gap in r²SCAN+rVV10 of a compound of Sb, Te, Hg or Tl can be too wide as well as too narrow.", "With spin–orbit coupling a gap in r²SCAN+rVV10 is usually too narrow, so it needn't be nearer the real one than the gap without."], "caution": "Some of these results are doubtful; see the notes after them.", "values": {"refractive_index_at_long_wavelengths": 3.06, "electronic_permittivity": 9.39, "refractive_index_at_589_nm": 3.81, "refractive_index_at_589_nm_by_polarisation": {"across c": 3.84, "along c": 3.79}, "birefringence_at_long_wavelengths": 0.152, "birefringence_at_589_nm": 0.046, "abbe_number": null, "onset_of_direct_absorption_at_1_per_μm_eV": 1.68, "onset_above_band_gap_eV": 0.52, "onset_of_direct_absorption_at_10_per_μm_eV": 2.11, "direct_absorption_at_589_nm_per_μm": 10, "efficiency_of_an_ideal_solar_cell_0.5_μm_thick_by_direct_absorption_percent": 18.2}, "structure": {"cell": {"a": 7.971, "c": 6.809}, "sites": [["Tl", "4c", 0, 0.5, 0], ["Hg", "2a", 0, 0, 0], ["Ge", "2b", 0, 0, 0.5], ["Se", "8i", 0.167, 0.167, 0.2854]], "relaxed_in": "r²SCAN+rVV10", "starting_structure": "a calculated one, made by putting other elements into a structure from the Materials Project or the Crystallography Open Database and relaxing it with the learned potential PET-OMat"}, "ground_state": {"method": "r²SCAN+rVV10", "program": "dft", "energy_above_hull_meV_per_atom": 0, "magnetic_order": "none"}, "notes_on_the_results": {"notes": ["Every transition is moved up by 0.21 eV, which makes the least direct gap 1.17 eV, as in HSE06. That is also its band gap.", "The transition across r²SCAN+rVV10's least direct gap, at the zone-boundary point k = (1, 0, 0), is forbidden or nearly so: its Kane energy 2|p|²/m is under 0.01 eV. The first transition at that point whose mean Kane energy is 1 eV or more lies 0.95 eV higher.", "Direct absorption that is under 1 per μm, but can still matter in a thick piece, begins at the least direct gap of 1.17 eV.", "Some polarisation reaches 1 per μm at 1.66 eV, and at 2.09 eV all of them do, a spread of 0.43 eV. By axis, it is first reached at 1.66 eV across c and 2.09 eV along c.", "Up to 8 eV, the mean ε₂, smoothed by 0.1 eV, has a peak of 15 at 4.8 eV.", "Light of 589 nm lies above the direct gap, so the index there is the real part of a complex one, which we haven't tested and which can change fast with the wavelength. The mean index doesn't rise from 656 nm to 486, where it is 3.64 and 3.63, so it has no Abbe number.", "Sunlight (AM1.5G) offers 41.5 mA/cm² above the band gap of 1.17 eV, of which a film 500 nm thick on a mirror, with no reflection at its front, absorbs 23.0. With only the radiative loss of a perfect absorber with that gap, a film's efficiency would be 18.2%.", "Spin–orbit coupling, which is left out, narrows the least direct gap by 0.22 eV, and may move the onsets by as much."]}, "run_times": {"this_property": ["HSE06 single point with band energies (8 atoms, 4×4×4 k-mesh, bands at 3 k-points): 18 s on 16 vCPUs (AMD EPYC).", "r²SCAN+rVV10 single point with independent-particle optics (8 atoms, 192 k-points, 102 bands, k·p interpolation between the k-points): 82 s on 4 vCPUs (Intel Xeon).", "r²SCAN+rVV10 single point with independent-particle optics (8 atoms, 192 k-points, 1 k-point for the optics, 13 empty bands): 58 s on 4 vCPUs (Intel Xeon).", "Together these used 14 vCPU-minutes."]}}